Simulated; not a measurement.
{"formula": "TlCuNpTe3", "space_group": "Cmcm", "property": "relaxed structure and formation energy", "method": {"name": "r²SCAN+rVV10", "program": "dft", "known_error": "On compounds of Pa to Cm in our tests, with or without rVV10, it missed over 50 measured formation enthalpies by 0.07 to 0.08 eV per atom and 147 volumes by 2.2% on average."}, "notes": ["A learned potential took the relaxation's first steps, and DFT finished it. No distortion of lower symmetry was looked for, except any that an order of spins or orbitals brings, so the crystal may be unstable against one.", "The values with spin–orbit coupling rest on a further run, with no atom moved and the spins started along c. All the others leave it out. With Pa to Cm we haven't tested the coupling's effect on the formation energy against measurement, and it can differ much between functionals and between programs.", "The hull is built from a list of measured and predicted phases of these elements, in the same method. Most of those were relaxed by a learned potential and then loosely by DFT, which in a few left the potential's cell as it was.", "In our tests the cohesive energies of 22 transition metals missed by 0.4 eV per atom on average, and a compound carries its elements' errors in proportion.", "In our tests the cohesive energies of Th to Cm missed by up to 1 eV per atom.", "Without spin–orbit coupling, which lowers free atoms of Tl, Pb, Bi and Po, the cohesive energy is too high.", "A label such as Te1 counts that element's sites, in the structure's order.", "The formation energy is relative to hcp Tl, fcc Cu, α-Np and trigonal Te.", "Our list of phases has no other structure of this formula, so none was compared.", "A partly filled 5f shell has several states in r²SCAN, and a calculation can end in one that is up to 0.1 eV per atom above the lowest, with another gap and another ranking of the magnetic orders.", "The moments on neptunium are the spins alone, without the orbital moment, which opposes the spin and is usually as large or larger. The real moments on neptunium, and their order, may be quite different, or they may vanish.", "Neptunium has no stable isotope, so this crystal is radioactive.", "Its gap is called direct or indirect in the zone of the magnetic cell, which is twice as large as the crystal's primitive cell and folds its bands.", "With moments on an open 5f shell, the gap in r²SCAN+rVV10 was typically one to two thirds of HSE06's in our tests, both without spin–orbit coupling, which may narrow them.", "r²SCAN+rVV10 can choose the wrong magnetic order, or give one to a crystal that really has none."], "caution": "Some of these results are doubtful; see the notes after them.", "values": {"formation_energy_eV_per_atom": -0.71, "energy_above_hull_meV_per_atom": 7, "cohesive_energy_eV_per_atom": 3.86, "band_gap_eV": 0.6, "gap_is_direct": false, "least_direct_gap_eV": 0.73, "density_g_per_cm3": 8.05, "volume_Å3_per_atom": 30.51, "magnetic_order": "antiferromagnetic", "kind_of_order_is_decided_in_this_method": true, "net_moment_μB_per_formula_unit": 0.0, "formation_energy_with_spin_orbit_eV_per_atom": -0.676, "band_gap_with_spin_orbit_eV": 0.51, "dimensions_of_bonding": 3, "is_polar": false, "nearest_neighbours_Å": {"Cu–Te": 2.61, "Np–Te": 3.02, "Tl–Te": 3.45}, "neighbours": {"Tl": "8 Te (4 at 3.45, 2 at 3.48 and 2 at 3.95 Å) and 2 Cu at 3.90 Å", "Cu": "4 Te (2 at 2.61 and 2 at 2.65 Å) [CuTe₄ tetrahedron]", "Np": "6 Te (2 at 3.02 and 4 at 3.05 Å) [NpTe₆ octahedron]", "Te1": "2 Cu at 2.65 Å (108° apart), 2 Np at 3.02 Å and 2 Tl at 3.48 Å", "Te2": "1 Cu at 2.61 Å, 2 Np at 3.05 Å and 3 Tl (2 at 3.45 and 1 at 3.95 Å)"}, "shortest_distances_of_other_pairs_Å": {"Cu–Np": 3.58}, "lowest_mixture_of_other_formulas": [{"formula": "TlNpTe2", "space_group": "R-3m", "share_of_atoms": 0.4, "formation_energy_eV_per_atom": -1.017, "structure_is_from": "OQMD"}, {"formula": "TlCu2Te2", "space_group": "I4/mmm", "share_of_atoms": 0.333, "formation_energy_eV_per_atom": -0.184, "structure_is_from": "the Materials Project"}, {"formula": "Np2Te5", "space_group": "Cmcm", "share_of_atoms": 0.233, "formation_energy_eV_per_atom": -1.069, "structure_is_by_analogy": true}, {"formula": "Cu", "share_of_atoms": 0.033}], "energy_above_that_mixture_meV_per_atom": 7}, "structure": {"cell": {"a": 4.29, "b": 15.106, "c": 11.3}, "sites": [["Tl", "4c", 0, 0.2486, 0.25], ["Cu", "4c", 0, 0.5332, 0.25], ["Np", "4a", 0, 0, 0], ["Te", "4c", 0, 0.9298, 0.25], ["Te", "8f", 0, 0.3643, 0.564]], "relaxed_in": "r²SCAN+rVV10", "before_relaxation": {"source": "a calculated one from the Open Quantum Materials Database", "space_group": "Cmcm", "cell": {"a": 4.284, "b": 15.483, "c": 11.248}, "sites": [["Tl", "4c", 0, 0.2457, 0.25], ["Cu", "4c", 0, 0.5328, 0.25], ["Np", "4a", 0, 0, 0], ["Te", "4c", 0, 0.929, 0.25], ["Te", "8f", 0, 0.366, 0.5611]]}}, "notes_on_the_results": {"notes": ["Through its 8 Te, Tl shares faces with 2 Tl, edges with 4 Tl, 3 Cu and 6 Np, and corners with 4 Cu and 4 Np. Through its 4 Te, Cu shares edges with 3 Tl and 4 Np, and corners with 4 Tl and 2 Cu (Cu–Te–Cu 108°). Through its 6 Te, Np shares edges with 6 Tl, 4 Cu and 2 Np, and corners with 4 Tl and 2 Np (Np–Te–Np 139°).", "Spin–orbit coupling changes the gap by at most a third, and on average narrows the direct gaps by under a third of the least one, so the bands are taken not to be inverted by it. Its band edges weren't searched for again with spin–orbit coupling, so its gap with that may be too wide."]}, "run_times": {"relaxation_and_ground_state": ["The learned potential PET-OMat, first guess at the structure, which DFT may not use (12 atoms): 6 s on 4 vCPUs (AMD EPYC).", "r²SCAN+rVV10 single point (12 atoms, 24 k-points, spin-polarised): 2.1 min on 4 vCPUs (Intel Xeon).", "r²SCAN+rVV10 single point, 12 runs (spin-polarised, light settings): from 23 s (12 atoms, 144 k-points) to 12 min (24 atoms, 90 k-points) on 16 vCPUs, summing to 36 min.", "r²SCAN+rVV10 relaxation, 4 runs (spin-polarised): from 4.1 min (24 atoms, 36 k-points, 7 steps) to 6.9 min (12 atoms, 288 k-points, 2 steps) on 16 vCPUs, summing to 24 min.", "r²SCAN+rVV10 single point with band energies, 4 runs (24 atoms, spin-polarised): from 2.1 min (60 k-points, bands at 44 k-points) to 6.7 min (60 k-points, bands at 74 k-points) on 16 vCPUs, summing to 16 min.", "r²SCAN+rVV10+SOC single point with band energies (24 atoms, 20 k-points, bands at 15 k-points): 14 min on 16 vCPUs (AMD EPYC).", "Together these used 24 vCPU-hours."]}}